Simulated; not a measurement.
{"formula": "K2S3", "space_group": "Cmc2_1", "property": "barrier to an ion's migration", "of": {"ion": "K", "charge": 1, "mechanism": "vacancy", "path": "the easiest"}, "method": {"name": "r²SCAN+rVV10 in a supercell, on paths from nudged elastic bands in the learned potential PET-MAD", "program": "The DFT code, with UPET 0.3.1 and ASE 3.30 for the paths", "known_error": "For vacancies of singly charged cations in eleven crystals in our tests, plain r²SCAN missed measured barriers by 0.1 eV on average, and at worst by 0.3 eV."}, "notes": ["The barrier is the least energy, above the lowest form of one isolated vacancy, at which the hops that were found join into an endless path. The energy to make the vacancy, its binding to other defects, and zero-point motion are left out.", "The supercell has 80 atoms and repeats every 14.3 Å, with the crystal's lattice held. The vacancy is made by removing K⁺, against a uniform background charge, so no polaron goes with it.", "The potential's own figures and the size corrections come from structures that the learned potential PET-MAD relaxed and DFT didn't. The potential was trained on r²SCAN, and has no notion of charge.", "Each energy has its own size correction, for the strain between the defect and its periodic copies, which the potential finds in a cell of 320 atoms.", "An element's sites are numbered in the order in which the structure lists them.", "The search follows a limited number of forms and hops, and can miss a lower path.", "Fixed settings of the search for hops, unless a run says otherwise: BFGS relaxes the defect's forms to 0.015 eV/Å or for 150 steps, whichever comes first. Each hop is first relaxed halfway along, in up to 5 of the roomiest ways past the atoms in between. Only hops that may bear on a barrier, and a few more, get a band, by one of those ways. Another way gets one only if its middle lies below that band's top, so a lower way can be missed. A band starts with 5 to 9 images between its ends, and has springs of 1 eV/Å² and the improved tangent. FIRE moves it to 0.3 eV/Å or for 25 steps, and then, with its top image climbing and looser limits for the others, to 0.04 eV/Å or for 80 steps. A band that passes a resting place is split there. A top image that hasn't settled is then moved on its own, by BFGS. A hop is given up if its ends relax to other places, if over 0.12 eV/Å is left on its top image, or if an atom jumps over 2.2 Å between images. In a larger cell BFGS relaxes each form and saddle to 0.01 eV/Å or for 110 steps, with a saddle kept from moving along its unstable mode, or along its band if none is found. It counts as lost there if its fastest atom's distance to one of its 4 nearest neighbours changes by over 0.3 Å. Any band still running 120 minutes into the search is stopped, and so is any relaxation at 180 minutes.", "Fixed settings of the denser bands in PET-MAD: up to 12 hops that still have no saddle, and may decide the easiest path or the barrier that was asked for, get such bands from two starts, and keep the lower. Those have 7 to 35 images between their ends, whatever number the run has set, and springs of 5 eV/Å². FIRE moves them whole for up to 250 steps, and only then do their top images climb, by BFGS. They are given up 220 minutes into the search, and in this potential the search's other two limits on time are 180 minutes longer than usual.", "Fixed settings of DFT's correction of a hop: it takes up to 10 quasi-Newton steps, which start from the potential's force constants and move no atom over 0.2 Å. They end once the next is predicted to change the energy by under 0.02 eV, or 0.06 after the last that is allowed, and that change is added. A saddle whose first forces reach 0.15 eV/Å (rms) is also tested by a step off it, if any step is left.", "The remaining notes are on the crystal's structure and ground state.", "The gap in r²SCAN+rVV10 is typically 20 to 30% too narrow, by our tests."], "caution": "Some of these results are doubtful; see the notes after them.", "structure": {"cell": {"a": 7.263, "b": 9.904, "c": 7.325}, "sites": [["K", "4a", 0, 0.077, 0], ["K", "4a", 0, 0.395, 0.2266], ["S", "4a", 0, 0.2956, 0.6811], ["S", "8b", 0.2298, 0.341, 0.8424]], "relaxed_in": "r²SCAN+rVV10", "starting_structure": "a measured one from the Crystallography Open Database"}, "values": {"barrier_eV": 0.31, "path_crosses_the_crystal": "along c", "hops_calculated_in_DFT": [{"between": "K1 and K1", "length_Å": 3.97, "direction": "in the bc plane", "saddle_above_the_lowest_form_eV": 0.31}], "neighbours_of_the_moving_ion": {"at_the_limiting_saddle": "3 S at 2.95 to 3.06 Å, 2 more S at 3.51 Å and 3 K at 3.73 to 4.22 Å", "nearest_other_atom_there": "S at 3.75 Å", "nearest_S_there_had_they_not_moved": "2.59 to 2.86 Å", "nearest_S_when_it_is_on_its_lattice_site": "7 at 3.19 to 3.31 Å"}, "size_correction_in_the_barrier_eV": -0.01, "by_the_learned_potential_alone": {"barrier_eV": 0.34, "energies_along_the_limiting_hop_without_size_correction_eV": [0.0, 0.09, 0.23, 0.34, 0.36, 0.3, 0.18, 0.07, 0.0], "limiting_hop_bows_by_Å": 0.4}}, "ground_state": {"method": "r²SCAN+rVV10", "program": "dft", "energy_above_hull_meV_per_atom": 0, "magnetic_order": "none"}, "notes_on_the_results": {"notes": ["As the potential relaxes it, without DFT, the vacancy is lowest at K1. It is 0.30 eV higher at K2.", "For the vacancy, DFT's energy is that of a structure which the potential relaxed and DFT didn't, since DFT's forces on it were already small.", "On the potential's vacancy and saddle, r²SCAN+rVV10 found forces of 0.07 eV/Å (rms). Relaxing the saddle in r²SCAN+rVV10 moved atoms by up to 0.10 Å. That took 1 step for the saddle.", "Of 8 candidate hops, the potential has a finished band for 5. With no correction for the cell's size, it has the limiting hop's top at 0.36 eV. The lowest hops that this calculation left to the potential are one from K1 to K2, of 3.56 Å in the bc plane, with its top at 0.48 eV; one from K1 to K2, of 4.16 Å, at 0.69 eV; one from K1 to K2, of 4.38 Å, at 0.78 eV. Those with no finished band include one from K1 to K2, of 5.60 Å along ⟨021⟩, whose roughly relaxed middle lies at 2.23 eV.", "Joining hops into one network in all three directions takes 0.61 eV, by a calculation that rests partly on structures which only the potential relaxed.", "To the potential this lattice is squeezed, with a mean pressure of 0.7 GPa, which can shift its own values.", "In the supercell the potential has 0.36 eV for the saddle that limits its own easiest path, and on the same structures, with no atom moved, a second potential, PET-OMat, has 0.34 eV.", "The remaining notes are on the crystal's structure and ground state.", "Learned potentials relaxed some other structures of this formula and put them higher, and DFT didn't calculate them, so one may still be lower."]}, "run_times": {"this_property": ["The learned potential PET-MAD, relaxations and nudged elastic bands for a vacancy's hops, then single points of the smaller cell in PET-OMat (79 atoms, at least 5 paths, minima and saddles relaxed again with 319 atoms): 2.5 min on 16 vCPUs (AMD EPYC).", "The learned potential PET-MAD, finite-difference Hessian to precondition DFT's steps, 2 runs (79 atoms): 50 to 54 s each on 4 vCPUs (Intel Xeon).", "r²SCAN+rVV10 single point, 3 runs (79 atoms, 1 k-point, charged cell): 11 to 15 s each on 16 vCPUs (AMD EPYC), summing to 40 s.", "Together these used 57 vCPU-minutes."]}}